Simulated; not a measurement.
{"property": "capture of carriers at a defect's level", "host": "wurtzite AlN", "formula": "AlN", "space_group": "P6_3mc", "defect": "Mg on a site of Al next to a vacancy of Al", "symbol": "Mg_Al–v_Al", "level": "(-2/-3)", "series": ["Capture at the levels of Mg_Al–v_Al in wurtzite AlN", "Capture at the (-2/-3) level of Mg_Al in wurtzite AlN, alone and with a neighbouring defect", "Capture at the (-2/-3) level of v_Al in wurtzite AlN, alone and with a neighbouring defect"], "method": "Every value is calculated by DFT, and not measured, in our plane-wave PAW DFT code. Each is under its method's name: the screened hybrid HSE06; DD-r²SCAN, which is r²SCAN with a share of 1/ε∞ = 0.236 of unscreened exact exchange; the middle-range hybrid HISS; or plain r²SCAN, whose gap is too narrow. The cell has 160 sites, on r²SCAN's lattice, with one mean-value k-point and smooth cutoffs centred on 480 eV (HSE06 and HISS) and 510 eV (DD-r²SCAN and r²SCAN). Each charge's start came from a search of many sites, shapes and spins in r²SCAN and HSE06, on an earlier build. HSE06 relaxed those starts. To find two states that a downhill path joins, one charge's structure is then given the other charge and relaxed. Each method relaxed both states at those spins, and followed each along the line through the minima, with closed shells kept unpolarised. Lower electronic states were searched for at both minima's structures, and not at the other points. The points take a looser SCF tolerance than the default, which moved a test's energy by under 0.2 meV. Where the carrier leaves its orbital on the defect, the difference of the two curves is extended as a straight line. Levels have Kumagai and Oba's correction (Phys. Rev. B 89, 195205), and count from that method's own band edges. The ions beyond the cell are added, as a second vibration that a point charge displaces, to the relaxation energies, Huang–Rhys factors, light, barriers and cross-sections. Cross-sections follow Alkauskas, Yan and Van de Walle (Phys. Rev. B 90, 075202), on each method's anharmonic curves. All take HSE06's electron–phonon coupling with the bands within 26 meV of the edge, uncorrected for the cell's charge, and a point charge's Sommerfeld factor at HSE06's harmonic mean mass. That analysis is by our own code. There is no spin–orbit coupling, dispersion term, vibrational entropy or narrowing of the gap by vibrations.", "lab_check": {"result": "This kind missed most of the marks that were set before it was compared with measurements. Only its levels passed. The figures are HSE06's, mostly for Si, Ge and GaN, and no gate oxide or silicon nitride was checked.", "levels": "Passed in HSE06 and DD-r²SCAN, and missed in the other two. 55 of 57 were found, and missed by 0.13 eV on average (10% of the gap), and by up to 0.67. DD-r²SCAN's missed by 0.13, HISS's by 0.18 and r²SCAN's by 0.28. Differences within a host missed by 0.14 eV, which is 90% of their mean size, though those over 0.2 eV had the right sign in 93% of pairs. The only three in oxides (Ga₂O₃ and ZnO) were all about 0.4 eV too shallow (34 to 71% of their depth). HSE06's gaps of GaN and AlN are 8% too narrow, and the other hybrids' 5 to 16% too wide. Oxides' gaps may be further off.", "relaxation_energies": "Missed. 20 were too large by 0.17 eV on average (53% of the measured mean), as an offset and not a factor, and the other hybrids' were larger still. In GaN about 0.07 eV of that comes from how the measured ones are defined. Changes within a host were good to 28%, and those over 0.1 eV had the right sign in 96% of pairs. Ten phonon energies were 37% too low, largely as they leave out the ions beyond the cell.", "light": "Missed. All 16 energies were too low, by 0.45 eV on average (17%; DD-r²SCAN's missed by 12% and HISS's by 11%) and by up to 1.3 in ZnO, though changes over 0.2 eV within a host all had the right sign. Ten widths in GaN were within 11% on average, but their order was unreliable.", "cross_sections": "Missed badly. 30 of 44 got a value. The 16 that release under three times their relaxation energy were off by a median factor of 10, and by up to 10⁵. The other 14 were off by a median factor of about 6,000, and by up to 10¹⁰ or more, nearly all too low, as were all 7 at attractive centres.", "barriers": "Missed. The cross-sections' own had a value for only 11, which missed by 0.02 eV on average, or as much as their size. Of the 16 classical barriers on the curves, 8 were under 0.1 eV, and the rest were 0.12 to 2.3 eV. So a high barrier or a small cross-section here doesn't show that the real capture is slow."}, "known_error": "A random sample, of 69 levels of 25 defects, was repeated in HSE06 in a cell about twice as large, at one k-point. In gaps over 2 eV the levels moved by 0.3% of the gap on average, the relaxation energies by 1.5% of their mean and the barriers by 5% of theirs. In narrower gaps those were 1.3%, 7% and 27%, the last mostly in a few cases. Cross-sections typically moved under twofold, but at worst by over 10⁵ (in Ge). By the later, fuller set of those repeats, about one in nine distances between the minima, and one in seven Huang–Rhys factors, moved by 10% or more. Searching 26 crossings in all coordinates changed their barriers by about 20% of their mean, and lowered 5 by over 0.1 eV. In a small cell, VASP's HSE06 repeated 172 sums of the two relaxation energies to 0.3% of their mean in the wider gaps, and to 0.5% in the narrower. In one more it ended in another electronic state, and was 55% higher. A barrier that rests on an extended curve is rough. Searching 61 defects again, with three times the random moves, found a lower state at 7 of their 183 stable charges (4%).", "definitions": "Q is the mass-weighted distance along the straight line from the higher charge's minimum (x = 0) to the lower's (x = 1). A charge's relaxation energy is its energy at the other's structure above its own minimum. Its phonon energy is from the cell's curvature along Q about that minimum, and its Huang–Rhys factor counts the phonons in its relaxation. A barrier on the curves is the least classical energy at which the two states meet, with the carrier at its band's edge. Tunnelling or a crossing off the line can make a real activation energy far lower, and a repulsive centre's field adds to it. Marcus's is (released − λ)²/4λ, for the mean relaxation energy λ, where the two are within twofold. A capture is inverted if it releases more than the final charge's relaxation energy. Light's energies are vertical ones, between the level and that band's edge. They're given where they lie in the gap and both charges keep the carrier on the defect, and don't show that it glows. A width is at half height, for a Gaussian. It takes one vibration along the line for all those in the cell, and so is narrower than they would give wherever soft and stiff ones both take part. A cross-section is for direct capture by many phonons alone, into one final structure, and is the coefficient over √(3kT/m), with the density-of-states mass. It leaves out capture through excited or hydrogen-like states, other vibrations, Auger capture and light, so a real one can be far larger. The carrier is taken to be in its band, though many oxides trap holes by themselves. A host's atom between the sites, with an empty site beside it, has sometimes just swung aside by about 1 Å, with its bonds whole. A small v is a vacancy.", "notes_with_values_in_HSE06_unless_they_name_another_method": ["Some of these results are doubtful; see the notes after them."], "band_gap_eV": {"HSE06": 5.59, "DD-r²SCAN": 6.65, "HISS": 6.62, "r²SCAN": 4.91}, "level_above_valence_band_eV": {"HSE06": 2.88, "DD-r²SCAN": 3.45, "HISS": 3.4, "r²SCAN": 2.39}, "distance_between_the_minima_u½Å": {"HSE06": 1.22, "DD-r²SCAN": 1.24, "HISS": 1.26, "r²SCAN": 1.07}, "longest_move_of_an_atom_Å": {"HSE06": 0.13, "DD-r²SCAN": 0.14, "HISS": 0.14, "r²SCAN": 0.12}, "part_of_each_relaxation_energy_from_ions_beyond_the_cell_eV": 0.2, "states": [{"charge": -2, "net_spin_μB": 2, "structure_in_HSE06": "One Mg lies on a 4-fold site of Al, with 4 N at 1.99 to 2.07 Å. A 4-fold site of Al is empty, 3.06 Å from the Mg.", "relaxation_energy_eV": {"HSE06": 0.68, "DD-r²SCAN": 0.8, "HISS": 0.88, "r²SCAN": 0.5}, "phonon_energy_meV": {"HSE06": 55, "DD-r²SCAN": 58, "HISS": 59, "r²SCAN": 52}, "Huang_Rhys_factor": {"HSE06": 11.0, "DD-r²SCAN": 12.0, "HISS": 13.0, "r²SCAN": 7.6}}, {"charge": -3, "net_spin_μB": 1, "structure_in_HSE06": "A 4-fold site of Al is empty, 2.99 Å from the Mg.", "relaxation_energy_eV": {"HSE06": 0.79, "DD-r²SCAN": 0.86, "HISS": 0.91, "r²SCAN": 0.63}, "phonon_energy_meV": {"HSE06": 60, "DD-r²SCAN": 62, "HISS": 63, "r²SCAN": 59}, "Huang_Rhys_factor": {"HSE06": 12.0, "DD-r²SCAN": 12.0, "HISS": 13.0, "r²SCAN": 9.1}}], "electron_capture": {"reaction": "Mg_Al–v_Al(-2) + e⁻ → Mg_Al–v_Al(-3)", "centre": "repulsive", "energy_released_eV": {"HSE06": 2.71, "DD-r²SCAN": 3.19, "HISS": 3.22, "r²SCAN": 2.51}, "barrier_rests_on_an_extended_curve_in": "HSE06, DD-r²SCAN, HISS and r²SCAN", "Marcus's_barrier_eV": {"HSE06": 1.33, "DD-r²SCAN": 1.67, "HISS": 1.5, "r²SCAN": 1.67}, "emitted_light_eV": {"HSE06": 1.92, "DD-r²SCAN": 2.33, "HISS": 2.3, "r²SCAN": 1.88}, "its_width_at_0_K_eV": {"HSE06": 0.55, "DD-r²SCAN": 0.58, "HISS": 0.6, "r²SCAN": 0.5}, "absorbed_light_that_frees_the_carrier_eV": {"HSE06": 3.39, "DD-r²SCAN": 4.0, "HISS": 4.1, "r²SCAN": 3.02}, "doubts_on_the_cross_section": "In HSE06 the capture releases over three times its relaxation energy, where one vibration gives far too little, and other routes usually take over. The coupling along the line is very weak, as it is where symmetry forbids it, so other vibrations, or a band just past the edge, may carry the capture.", "direct_multiphonon_cross_section_at_300_K_cm²": {"HSE06": "under 1e-24", "DD-r²SCAN": "under 1e-24", "HISS": "under 1e-24", "r²SCAN": "under 1e-24"}, "in_HSE06": {"coupling_eV_per_u½Å": 0.0013, "coupling_taken_at": "Mg_Al–v_Al(-3)", "Sommerfeld_factor_at_300_K": 0.00012}}, "hole_capture": {"reaction": "Mg_Al–v_Al(-3) + h⁺ → Mg_Al–v_Al(-2)", "centre": "attractive", "energy_released_eV": {"HSE06": 2.88, "DD-r²SCAN": 3.45, "HISS": 3.4, "r²SCAN": 2.39}, "barrier_rests_on_an_extended_curve_in": "DD-r²SCAN and HISS", "barrier_on_the_curves_eV": {"HSE06": "not found, as too few points count", "DD-r²SCAN": "over 2.5", "r²SCAN": "not found, as too few points count"}, "Marcus's_barrier_eV": {"HSE06": 1.56, "DD-r²SCAN": 2.06, "HISS": 1.75, "r²SCAN": 1.47}, "emitted_light_eV": {"HSE06": 2.2, "DD-r²SCAN": 2.65, "HISS": 2.52, "r²SCAN": 1.89}, "its_width_at_0_K_eV": {"HSE06": 0.45, "DD-r²SCAN": 0.53, "HISS": 0.58, "r²SCAN": 0.42}, "absorbed_light_that_frees_the_carrier_eV": {"HSE06": 3.67, "DD-r²SCAN": 4.32, "HISS": 4.31, "r²SCAN": 3.02}, "doubts_on_the_cross_section": "An attractive centre often captures much faster through its hydrogen-like states.", "direct_multiphonon_cross_section_at_300_K_cm²": {"DD-r²SCAN": "under 1e-24", "HISS": "under 1e-24"}, "in_HSE06": {"coupling_eV_per_u½Å": 0.013, "coupling_taken_at": "Mg_Al–v_Al(-2)", "Sommerfeld_factor_at_300_K": 47.0}}, "agreement_between_methods": {"the_level_lies": {"in the gap's upper half": "HSE06, DD-r²SCAN and HISS", "in the gap's lower half": "r²SCAN"}, "the_lower_barrier_on_the_curves_is": {"the electron's": "DD-r²SCAN and HISS"}, "the_electron's_capture_is": {"inverted": "HSE06, DD-r²SCAN, HISS and r²SCAN"}, "the_hole's_capture_is": {"inverted": "HSE06, DD-r²SCAN, HISS and r²SCAN"}, "range_of_λ_among_the_hybrids_as_percent_of_its_mean": 20}, "atoms_in_HSE06": {"orbital_that_takes_the_carrier": "By Löwdin's projections at x = 0.5 and one k-point, which can make like atoms differ, it has 65% on N7 (mostly p) and 8% on N4 (mostly p), and 1% on the half of the atoms that is furthest from the defect.", "bonds_and_near_distances_that_change_most_Å_from_-2_to_-3": ["N7–Al2 1.881 → 1.797", "Al1–N7 1.880 → 1.797", "Al3–N7 1.888 → 1.806", "N6–Mg1 2.068 → 2.123", "N5–N4 3.416 → 3.463", "N1–N7 3.534 → 3.490", "N8–Al1 1.877 → 1.917", "Al3–N9 1.896 → 1.936", "N5–N1 3.325 → 3.363"], "shortest_distances_between_a_vacancy's_neighbours_Å": ["N–N 3.32 → 3.36 (3.07 in the perfect crystal)", "N–N 3.32 → 3.36 (3.07 in the perfect crystal)", "N–N 3.42 → 3.46 (3.11 in the perfect crystal)", "N–N 3.47 → 3.47 (3.11 in the perfect crystal)", "N–N 3.48 → 3.49 (3.11 in the perfect crystal)", "N–N 3.53 → 3.49 (3.07 in the perfect crystal)"], "columns": "atom | place at x = 0, in Å from the defect's middle | move to x = 1, in Å | moments at x = 0 and 1, in μB | Bader charges likewise", "nearest_atoms": ["Mg1 | 0.79 0.46 1.23 | -0.01 -0.01 -0.09 | 0.02 0.02 | 1.69 1.69", "N1 | -0.90 -0.53 0.89 | -0.02 -0.01 0.02 | 0.71 0.71 | -1.76 -1.76", "N2 | 2.44 -0.54 0.64 | 0.01 0.00 -0.01 | 0.00 0.00 | -2.47 -2.47", "N3 | 0.76 2.39 0.64 | 0.01 0.02 -0.01 | 0.00 0.00 | -2.47 -2.47", "N4 | -2.48 0.54 -1.83 | -0.04 0.00 0.00 | 0.07 0.03 | -2.37 -2.40", "N5 | -0.78 -2.42 -1.83 | -0.02 -0.04 -0.01 | 0.06 0.02 | -2.38 -2.40", "N6 | 0.76 0.44 3.29 | 0.00 0.00 -0.03 | 0.02 0.02 | -2.46 -2.46", "N7 | 1.00 0.58 -1.88 | -0.04 -0.02 0.06 | 0.71 0.01 | -1.78 -2.42", "Al1 | 2.37 -0.52 -1.20 | -0.05 0.06 -0.03 | 0.03 0.00 | 2.48 2.48", "Al2 | 0.74 2.31 -1.20 | 0.03 -0.07 -0.03 | 0.03 0.00 | 2.48 2.48", "Al3 | 0.75 0.43 -3.74 | 0.00 0.00 0.14 | 0.03 0.00 | 2.48 2.48", "N8 | 2.33 -2.28 -1.83 | 0.00 0.01 0.00 | 0.00 0.00 | -2.49 -2.49", "N9 | 2.32 -0.47 -4.32 | 0.00 0.00 0.01 | 0.01 0.00 | -2.48 -2.49"]}, "curves_in_HSE06": {"columns": "x | Q in u½Å | the cell's energy in eV above its own minimum, of Mg_Al–v_Al(-2) | of Mg_Al–v_Al(-3). Brackets mark a point that the curve leaves out, as one charge's electrons are changing their state there or before it, and a dash one that wasn't obtained.", "points": ["-2.25 | -2.75 | 2.587 | –", "-1.64 | -1.99 | 1.391 | –", "-1.06 | -1.29 | 0.596 | –", "-0.52 | -0.63 | 0.142 | (1.213)", "0.00 | 0.00 | 0.000 | 0.591", "0.25 | 0.30 | 0.033 | 0.339", "0.50 | 0.61 | 0.130 | 0.153", "0.75 | 0.91 | 0.285 | 0.039", "1.00 | 1.22 | 0.480 | 0.000", "1.48 | 1.80 | (0.774) | 0.147", "1.96 | 2.39 | – | 0.609", "2.44 | 2.97 | – | 1.408", "2.94 | 3.58 | – | 2.609"]}, "host_crystal": {"primitive_cell_Å": ["3.1071 0.0000 0.0000", "-1.5536 2.6908 0.0000", "0.0000 0.0000 4.9789"], "supercell_matrix": [[-4, 0, 0], [1, -2, 2], [2, 5, 0]], "nearest_image_Å": 12.4, "means_over_directions_in_r²SCAN": {"optical_permittivity": 4.24, "static_permittivity": 8.23, "mean_longitudinal_optical_phonon_meV": 113}, "masses_of_one_band_and_valley_in_HSE06": {"electron": {"density_of_states": 0.3, "harmonic_mean": 0.3}, "hole": {"density_of_states": 1.6, "harmonic_mean": 0.64}}}, "notes_on_the_results": {"notes_with_values_in_HSE06_unless_they_name_another_method": ["In the search for starts this pair at -2 and -3 lay above its separated parts at every Fermi level, so there it isn't bound, and would last only while they can't move.", "In r²SCAN the carrier moves to other atoms on the way to the valence band, and the curves follow it. Its first orbital might give a lower barrier."]}, "run_times": ["HSE06 relaxation and search for lower electronic states in our DFT code, 3 runs (159 atoms): 19 to 26 s each on one H100.", "HSE06 in our DFT code: both charges' relaxations, the points of both curves, and the searches for lower electronic states (159 atoms): 123 s on one H100.", "HSE06 relaxation of the perfect supercell, and band edges in the primitive cell, in our DFT code (160 atoms): 16 s on one H200.", "HSE06 electron–phonon couplings with the band edges in our DFT code (159 atoms): 101 s on one H100.", "DD-r²SCAN in our DFT code: both charges' relaxations, the points of both curves, and the searches for lower electronic states (159 atoms): 218 s on one H100.", "DD-r²SCAN relaxation of the perfect supercell, and band edges in the primitive cell, in our DFT code (160 atoms): 17 s on one H200.", "HISS in our DFT code: both charges' relaxations, the points of both curves, and the searches for lower electronic states (159 atoms): 207 s on one H100.", "HISS relaxation of the perfect supercell, and band edges in the primitive cell, in our DFT code (160 atoms): 34 s on one H200.", "r²SCAN in our DFT code: both charges' relaxations, the points of both curves, and the searches for lower electronic states (159 atoms): 704 s on 32 vCPUs (AMD EPYC 9755).", "r²SCAN relaxation of the perfect supercell, and band edges in the primitive cell, in our DFT code (160 atoms): 12 s on one H200."]}